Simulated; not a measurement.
{"formula": "BaCu2Sn2", "space_group": "P4/nmm", "property": "orbital make-up of the electronic states", "method": {"name": "r²SCAN, with Löwdin's projections of the states", "program": "our DFT code", "known_error": "In our tests on 61 crystals, our DFT code and VASP agreed within 0.05 eV on a centre and 1 point on a share nine times in ten, but another choice of orbitals often changes a share by 10 to 60% of itself, and typically moves a centre by 0.1 eV, or by 0.3 for an early metal's d and 0.7 for a metal's p."}, "notes": ["Our DFT code projects the states on free atoms' orbitals, made orthogonal by Löwdin's method, and our own script averages over energy, so counts and shares are approximate.", "A shell's centre is the mean energy of the middle 80% of its filled states, over all its element's atoms, and its marks are the means around their 10% and 90% points. Its count includes its share of the bonds, so a formally empty shell has one too.", "Energies are from the Fermi level, and states are counted down to −12 eV, or −17 for Ba 5p, Sn 5s and Sn 5p. A shell may have gaps between its marks, so its centre is a mean and needn't be a level. Weight in a distant band can pull a mark far out, and the centre too.", "Densities of states are of both spins, and are converged to about 5%, except beside narrow peaks and in dips. Those at the Fermi level are averaged over about 0.1 eV, so beside a steep edge they take in its tail.", "The rest of the states lies in shells that aren't named, such as most elements' outer s, or in no orbital, as between the atoms. Most metals' empty p shells aren't projected on, so their neighbours' counts and shares take in part of that weight.", "The empty d shell of Ba is projected on for the shares, and not for the counts.", "The d shell of Ba is wide enough to take in part of the neighbours' states, so its weight at the Fermi level can be too high.", "These states are calculated without spin–orbit coupling, which would split Ba 5p and Sn 5p."], "caution": "The crystal's structure or ground state is in some doubt; see the notes after the results.", "values": {"filled_shells": {"Ba 5p": {"electrons_per_atom": 6.0, "centre_eV": -13.36, "lower_mark_eV": -13.5, "upper_mark_eV": -12.5}, "Cu 3d": {"electrons_per_atom": 9.8, "centre_eV": -3.0, "lower_mark_eV": -3.6, "upper_mark_eV": -2.3}, "Sn 5s": {"electrons_per_atom": 1.6, "centre_eV": -7.19, "lower_mark_eV": -9.1, "upper_mark_eV": -2.4}, "Sn 5p": {"electrons_per_atom": 3.3, "centre_eV": -2.38, "lower_mark_eV": -5.8, "upper_mark_eV": -0.4}}, "states_at_the_fermi_level_per_eV_per_atom": 0.44, "mean_states_per_eV_per_atom_in_ranges_from_the_fermi_level": {"−1.5 to 0 eV": 0.53, "−0.3 to 0 eV": 0.47, "0 to 0.3 eV": 0.46, "0 to 1.5 eV": 0.31}, "shares_at_the_fermi_level_percent": {"Sn 5p": 51, "Ba 5d": 22, "Cu 3d": 12, "Sn 5s": 5, "the rest": 9}, "states_at_the_fermi_level_per_eV_per_atom_of_its_element": {"Ba 5d": 0.49, "Cu 3d": 0.13, "Sn 5s": 0.059, "Sn 5p": 0.56}}, "structure": {"origin_choice": 2, "cell": {"a": 4.64, "c": 10.922}, "sites": [["Ba", "2c", 0.25, 0.25, 0.2422], ["Cu", "2a", 0.75, 0.25, 0], ["Cu", "2c", 0.25, 0.25, 0.6313], ["Sn", "2b", 0.75, 0.25, 0.5], ["Sn", "2c", 0.25, 0.25, 0.8813]], "relaxed_in": "r²SCAN", "starting_structure": "a calculated one from the Open Quantum Materials Database"}, "ground_state": {"method": "r²SCAN", "program": "our DFT code", "energy_above_hull_meV_per_atom": 65, "magnetic_order": "none"}, "notes_on_the_results": {"notes": ["Within 1.5 eV of the Fermi level the density of states, per eV and atom and averaged over about 0.1 eV, is highest (0.60) at −0.60 eV. Within 1.5 eV of the Fermi level it is lowest (0.19) at +1.45 eV.", "The remaining notes are on the crystal's structure and ground state.", "Another structure of this formula, one built by analogy with a form of SrCu₂Sn₂, in space group C2/m, lies 30 meV per atom below the crystal."]}, "run_times": {"this_property": ["Our DFT code, r²SCAN single point with density of states, 2 runs (10 atoms, 256 k-points, 1,176-point k-mesh for the density of states): 20 to 39 s each on 16 vCPUs (Intel Xeon).", "Of these, the runs added for the analysis of the shells (methods run: r²SCAN) used 10 vCPU-minutes.", "Of these, the runs added for the analysis of the Fermi level (methods run: r²SCAN) used 5.3 vCPU-minutes.", "A calculation may also rest on runs that weren't added for it."]}}